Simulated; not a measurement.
{"material": "amorphous Al₀.₈Nb₀.₂O₁.₇ on Si", "family": "amorphous insulators on silicon, germanium and other cubic channels", "design": {"channel": "Si", "host": "Al", "guest": "Nb", "share": 0.2, "nitrogen": 0}, "what": "one cell of amorphous Al₀.₈Nb₀.₂O₁.₇", "formula": "Al35Nb9O75", "method": "Quenched from the melt with the learned potential PET-MAD, which also gave the vibrations, and relaxed with its cell in r²SCAN (our DFT code). The gap with vibrations is from one snapshot, so its difference from the gap at rest is noisy. A gap is at Γ. It passes over one filled level for every 20 anions, and up to as many empty ones that are spread over fewer than ten atoms. Our DFT code is version 0.2.0, and VASP is version 6.6.1, in our patched build r10. PET-MAD gives forces in two ways, as the gradient of its energy and by a quicker direct prediction, which needn't agree with it. This cell was quenched with the gradient, and the glasses in the method's own check against measurements with the direct forces. The optical permittivity is from r²SCAN in VASP.", "check_against_measurements": {"summary": "This method failed its check, against internal photoemission from one group on 12 channels and photoemission from seven groups on silicon. Between channels, a change in the insulator's conduction edge over the channel's valence edge was 0.68 eV off (root mean square), where 0.5 was allowed and predicting no change gives 0.70. A change of insulator was 0.69 eV off for electrons, against 0.64, and 0.87 for holes, against 0.92. Without silica, both were about twice as far off as predicting no change. Against internal photoemission, the conduction edges of insulators other than silica lay 0.5 eV too low on silicon, on average, and 0.5 eV too high on germanium. Barriers for holes were 0.7 eV too high on average, and Al₂O₃'s and HfO₂'s on silicon 0.9 to 2.3 eV too high. Nine of the alloy channels weren't compared, SiGe among them. The channel's gap, which the barrier for electrons subtracts, is unchecked, as are the density, the permittivity and the bonds.", "properties": {}}, "caveats": ["By our own rule, a cell is partly crystallised if its cations' strongest Bragg peak is over half a perfect crystal's. Glassy ones have 0.15 to 0.4 of it, and some lie between.", "The hybrid's gaps of these glasses can miss those of real films by about 2 eV either way. Silica's is 9.9 eV against a measured 8.9 (Afanas'ev and Stesmans, 2000)."], "quench_ps": 13.8, "partly_crystallised": false, "density_g_cm3": 3.353, "optical_permittivity_zz": 3.075, "gap_ev": {"r2scan": 4.049, "hse06": 5.206, "dielectric_dependent_pbe0": 6.717, "dielectric_dependent_pbe0_with_vibrations": 6.463}, "cations": {"Al": {"anions_around": 4.429, "median_bond_angstrom": 1.796}, "Nb": {"anions_around": 5.778, "median_bond_angstrom": 1.959}}, "largest_force_left_ev_angstrom": 0.064, "structure_from_learned_potential": {"lattice_angstrom": [[11.45, 0.0, 0.0], [0.0, 11.45, 0.0], [0.0, 0.0, 11.45]], "sites_fractional": [["O", 0.6549, 0.9852, 0.3779], ["Al", 0.8725, 0.9218, 0.221], ["Nb", 0.6158, 0.0431, 0.9111], ["Al", 0.9187, 0.166, 0.5974], ["Nb", 0.2903, 0.1621, 0.2096], ["O", 0.1549, 0.6075, 0.0139], ["O", 0.3907, 0.7456, 0.074], ["O", 0.5593, 0.9178, 0.9888], ["O", 0.0954, 0.372, 0.9954], ["Al", 0.5531, 0.3352, 0.5724], ["O", 0.918, 0.5163, 0.0764], ["Al", 0.8228, 0.4106, 0.0129], ["O", 0.0218, 0.8797, 0.2085], ["O", 0.6485, 0.4445, 0.4842], ["Al", 0.5523, 0.0065, 0.261], ["Al", 0.0721, 0.4965, 0.0826], ["O", 0.6845, 0.2441, 0.3294], ["Al", 0.7367, 0.8636, 0.4715], ["O", 0.2213, 0.3769, 0.5327], ["Al", 0.6302, 0.5208, 0.1542], ["O", 0.5838, 0.6581, 0.1766], ["O", 0.6788, 0.3017, 0.676], ["O", 0.0012, 0.9639, 0.7689], ["O", 0.2548, 0.1798, 0.0322], ["O", 0.8008, 0.8585, 0.1024], ["O", 0.3758, 0.6281, 0.8829], ["Al", 0.5474, 0.2401, 0.2275], ["O", 0.2986, 0.5438, 0.4271], ["Nb", 0.4707, 0.8731, 0.5692], ["O", 0.2404, 0.6864, 0.5771], ["O", 0.4407, 0.758, 0.4626], ["O", 0.7941, 0.9155, 0.859], ["Al", 0.2781, 0.7107, 0.9753], ["O", 0.791, 0.1299, 0.5185], ["O", 0.2647, 0.1522, 0.392], ["O", 0.2934, 0.0043, 0.1965], ["O", 0.9947, 0.9976, 0.0058], ["O", 0.4674, 0.1292, 0.3152], ["Al", 0.5418, 0.7764, 0.0897], ["Nb", 0.198, 0.0516, 0.5122], ["O", 0.4459, 0.3746, 0.6774], ["O", 0.1126, 0.3155, 0.7394], ["Nb", 0.0004, 0.877, 0.6269], ["Al", 0.9877, 0.4008, 0.5041], ["Al", 0.1001, 0.3123, 0.2866], ["O", 0.1063, 0.1962, 0.1841], ["Al", 0.3146, 0.3921, 0.4094], ["Al", 0.7669, 0.543, 0.5122], ["Nb", 0.4264, 0.4915, 0.817], ["O", 0.5128, 0.1599, 0.9359], ["O", 0.6856, 0.4853, 0.0104], ["O", 0.9594, 0.6576, 0.2758], ["O", 0.3184, 0.2457, 0.8318], ["Al", 0.4226, 0.1593, 0.4702], ["O", 0.8432, 0.1361, 0.7329], ["O", 0.8374, 0.0726, 0.2431], ["Al", 0.9092, 0.5181, 0.2492], ["Al", 0.6789, 0.3961, 0.339], ["O", 0.4226, 0.2383, 0.1331], ["O", 0.583, 0.5383, 0.7897], ["O", 0.0293, 0.7877, 0.4599], ["O", 0.4867, 0.8821, 0.2076], ["Al", 0.7482, 0.1116, 0.3729], ["Al", 0.6741, 0.5911, 0.8967], ["O", 0.6451, 0.7236, 0.971], ["Al", 0.1066, 0.8333, 0.3306], ["Al", 0.108, 0.2194, 0.0297], ["O", 0.8797, 0.4798, 0.4223], ["O", 0.9888, 0.7315, 0.6993], ["O", 0.4441, 0.3202, 0.4473], ["O", 0.8559, 0.9071, 0.5704], ["O", 0.0254, 0.2877, 0.413], ["O", 0.7777, 0.6933, 0.4818], ["Nb", 0.8052, 0.7883, 0.953], ["O", 0.9167, 0.3187, 0.6164], ["Al", 0.9028, 0.7251, 0.394], ["Al", 0.8069, 0.3712, 0.7153], ["O", 0.7552, 0.4951, 0.2484], ["O", 0.053, 0.5245, 0.5777], ["O", 0.0274, 0.5318, 0.8204], ["O", 0.8304, 0.8541, 0.3485], ["O", 0.191, 0.7456, 0.8349], ["Al", 0.3072, 0.6937, 0.4286], ["O", 0.9818, 0.765, 0.9686], ["Al", 0.6823, 0.1449, 0.6453], ["Al", 0.0709, 0.6629, 0.8906], ["O", 0.1801, 0.9064, 0.6219], ["Al", 0.771, 0.152, 0.1232], ["O", 0.2547, 0.3363, 0.28], ["Al", 0.0608, 0.8697, 0.0581], ["O", 0.272, 0.4898, 0.7219], ["O", 0.5647, 0.3971, 0.2291], ["O", 0.3892, 0.9992, 0.501], ["O", 0.8131, 0.6464, 0.8597], ["Al", 0.2133, 0.5298, 0.5784], ["O", 0.2066, 0.8351, 0.0596], ["O", 0.5576, 0.1737, 0.5521], ["Al", 0.3887, 0.2466, 0.9727], ["O", 0.4274, 0.3987, 0.9478], ["O", 0.6287, 0.8641, 0.579], ["O", 0.3955, 0.8306, 0.7049], ["O", 0.8191, 0.291, 0.1037], ["Nb", 0.2688, 0.3052, 0.6941], ["O", 0.6198, 0.0461, 0.7482], ["O", 0.8644, 0.3768, 0.8606], ["Al", 0.2492, 0.7842, 0.6972], ["O", 0.771, 0.0998, 0.9744], ["O", 0.3023, 0.1675, 0.602], ["Al", 0.96, 0.5808, 0.6906], ["O", 0.051, 0.4454, 0.2288], ["O", 0.1482, 0.9679, 0.3891], ["O", 0.0442, 0.0834, 0.5701], ["Al", 0.0265, 0.3687, 0.8538], ["O", 0.01, 0.1969, 0.9091], ["Nb", 0.9161, 0.0607, 0.8739], ["Al", 0.3262, 0.8497, 0.1735], ["O", 0.6234, 0.1125, 0.1603], ["O", 0.821, 0.5185, 0.6564], ["O", 0.2488, 0.773, 0.3051]]}, "structure_after_r2scan": {"lattice_angstrom": [[11.378, -0.109, 0.105], [-0.109, 11.616, 0.19], [0.105, 0.19, 11.173]], "sites_fractional": [["O", 0.6411, 0.9812, 0.3961], ["Al", 0.8661, 0.9167, 0.2204], ["Nb", 0.6247, 0.0342, 0.8909], ["Al", 0.9425, 0.1858, 0.5315], ["Nb", 0.2971, 0.1605, 0.2045], ["O", 0.1567, 0.609, 0.0268], ["O", 0.3943, 0.7538, 0.0684], ["O", 0.5649, 0.9146, 0.9791], ["O", 0.1029, 0.3729, 0.9999], ["Al", 0.5549, 0.3375, 0.5744], ["O", 0.9239, 0.5072, 0.0821], ["Al", 0.8241, 0.4081, 0.0179], ["O", 0.0175, 0.8794, 0.2119], ["O", 0.6501, 0.4396, 0.4821], ["Al", 0.5431, 0.0037, 0.2707], ["Al", 0.0783, 0.4905, 0.092], ["O", 0.6824, 0.2403, 0.3298], ["Al", 0.7315, 0.8442, 0.4799], ["O", 0.1819, 0.4013, 0.5115], ["Al", 0.6342, 0.5225, 0.153], ["O", 0.5841, 0.6557, 0.1734], ["O", 0.6774, 0.2996, 0.6769], ["O", 0.9939, 0.9801, 0.7616], ["O", 0.259, 0.1819, 0.0263], ["O", 0.7946, 0.8534, 0.1001], ["O", 0.3706, 0.6224, 0.8909], ["Al", 0.5527, 0.2379, 0.2218], ["O", 0.3154, 0.557, 0.4321], ["Nb", 0.4821, 0.8931, 0.5894], ["O", 0.2363, 0.6962, 0.5758], ["O", 0.4321, 0.7963, 0.4716], ["O", 0.7871, 0.9174, 0.8516], ["Al", 0.2781, 0.7126, 0.9786], ["O", 0.7962, 0.135, 0.5157], ["O", 0.255, 0.1533, 0.3802], ["O", 0.3053, 0.0066, 0.187], ["O", 0.9829, 0.9919, 0.0068], ["O", 0.4622, 0.1333, 0.3171], ["Al", 0.5462, 0.7775, 0.0877], ["Nb", 0.2032, 0.0443, 0.5086], ["O", 0.4474, 0.3762, 0.6808], ["O", 0.1248, 0.3287, 0.7478], ["Nb", 0.9913, 0.8845, 0.624], ["Al", 0.0124, 0.4072, 0.5168], ["Al", 0.1064, 0.3038, 0.2937], ["O", 0.1103, 0.1939, 0.1871], ["Al", 0.3088, 0.4094, 0.4036], ["Al", 0.7756, 0.527, 0.5179], ["Nb", 0.4271, 0.5002, 0.8122], ["O", 0.5258, 0.152, 0.9223], ["O", 0.6922, 0.4892, 0.006], ["O", 0.9665, 0.652, 0.2807], ["O", 0.3261, 0.2233, 0.8181], ["Al", 0.4179, 0.171, 0.4719], ["O", 0.8061, 0.1399, 0.7573], ["O", 0.8321, 0.0637, 0.2488], ["Al", 0.9139, 0.5129, 0.2612], ["Al", 0.6789, 0.3898, 0.337], ["O", 0.4329, 0.2354, 0.1219], ["O", 0.5823, 0.551, 0.7799], ["O", 0.0229, 0.7972, 0.4586], ["O", 0.49, 0.8796, 0.2091], ["Al", 0.7375, 0.1051, 0.3763], ["Al", 0.6824, 0.592, 0.8837], ["O", 0.6522, 0.7202, 0.9609], ["Al", 0.1106, 0.8308, 0.3286], ["Al", 0.1131, 0.2219, 0.0295], ["O", 0.8912, 0.4675, 0.4276], ["O", 0.9858, 0.7421, 0.7023], ["O", 0.4289, 0.3291, 0.4551], ["O", 0.845, 0.9065, 0.5676], ["O", 0.0146, 0.2742, 0.4191], ["O", 0.7871, 0.6773, 0.4943], ["Nb", 0.8073, 0.792, 0.9479], ["O", 0.9318, 0.3073, 0.6228], ["Al", 0.9032, 0.7213, 0.3951], ["Al", 0.8147, 0.3478, 0.7209], ["O", 0.7576, 0.4959, 0.2514], ["O", 0.0402, 0.5404, 0.5962], ["O", 0.0269, 0.5385, 0.8321], ["O", 0.8138, 0.8377, 0.3449], ["O", 0.1909, 0.7458, 0.8398], ["Al", 0.3171, 0.706, 0.4317], ["O", 0.9809, 0.7643, 0.9721], ["Al", 0.6828, 0.1466, 0.6427], ["Al", 0.0717, 0.6628, 0.9025], ["O", 0.1761, 0.9104, 0.628], ["Al", 0.7678, 0.1439, 0.1245], ["O", 0.2585, 0.3432, 0.275], ["Al", 0.0588, 0.8718, 0.0573], ["O", 0.279, 0.4943, 0.7101], ["O", 0.5673, 0.3939, 0.2247], ["O", 0.388, 0.0179, 0.5196], ["O", 0.822, 0.6495, 0.8395], ["Al", 0.2006, 0.5445, 0.5812], ["O", 0.2055, 0.8377, 0.0605], ["O", 0.5573, 0.1836, 0.547], ["Al", 0.3996, 0.2377, 0.9595], ["O", 0.4252, 0.3903, 0.9334], ["O", 0.6268, 0.8266, 0.5925], ["O", 0.3919, 0.8355, 0.7149], ["O", 0.8056, 0.2858, 0.1068], ["Nb", 0.2777, 0.3084, 0.6934], ["O", 0.6003, 0.0265, 0.7198], ["O", 0.8714, 0.3722, 0.867], ["Al", 0.2448, 0.7893, 0.6974], ["O", 0.7684, 0.0867, 0.9815], ["O", 0.2812, 0.1846, 0.5881], ["Al", 0.9337, 0.5933, 0.7149], ["O", 0.0529, 0.4374, 0.2418], ["O", 0.1713, 0.956, 0.3847], ["O", 0.0389, 0.0702, 0.548], ["Al", 0.0326, 0.3817, 0.8574], ["O", 0.014, 0.1977, 0.9116], ["Nb", 0.9145, 0.0717, 0.8709], ["Al", 0.3295, 0.8525, 0.1697], ["O", 0.6214, 0.1052, 0.1692], ["O", 0.8174, 0.4985, 0.6669], ["O", 0.2518, 0.7702, 0.3001]]}, "run_times": ["r²SCAN and HSE06 on the channel's crystal in our DFT code (8 atoms): 26 s on 16 vCPUs (Intel Xeon).", "melt and quench of the insulator on the channel with PET-MAD, 10 runs (239 atoms): 558 to 2,643 s each on 16 vCPUs (AMD EPYC, Intel Xeon).", "r²SCAN relaxation of the stack in our DFT code, 10 runs (239 atoms): 148 to 268 s each on 16 vCPUs (Intel Xeon).", "melt, quench and vibrations of the glass with PET-MAD, on its energy's gradient, 6 runs (119 atoms): 3,544 to 3,651 s each on 4 vCPUs (AMD EPYC).", "r²SCAN relaxation of the glass in our DFT code, 6 runs (119 atoms): 102 to 471 s each on 16 vCPUs (AMD EPYC, Intel Xeon).", "levels of the glass in our DFT code, once with HSE06 and twice with dielectric-dependent PBE0, 6 runs (119 atoms): 171 to 263 s each on 16 vCPUs (AMD EPYC)."]}